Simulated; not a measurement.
{"formula": "BaGa2Si2O8", "space_group": "C2/c", "property": "relaxed structure and ground state", "method": {"name": "r²SCANh", "program": "dft", "in_general": "The crystal is relaxed with density functional theory in a plane-wave PAW code, using r²SCANh, a hybrid of r²SCAN with a tenth of exact exchange, with spin. DFT starts from a learned potential's guess (PET-MAD or PET-OMat) where that lies near the starting structure, and from the starting structure too where the guess goes far. A few collinear magnetic orders are tried wherever a moment survives, and the relaxation keeps the starting symmetry unless such an order lowers it. All this is at 0 K, for perfectly ordered crystals, without zero-point energy, spin–orbit coupling, a Hubbard U or long-range dispersion forces. Here r²SCAN relaxes each crystal first and searches its magnetic orders. r²SCANh then relaxes it again on a coarser k-mesh, and its energy is corrected to the usual mesh by the change that r²SCAN shows between the two. That leaves an error of about 2 meV per atom in an insulator, and up to 20 in a metal. Where both functionals give a crystal no moments and a gap of over 0.15 eV, and r²SCAN shows that the coarser mesh displaces its structure, that is corrected in the same way."}, "structure": {"cell": {"a": 13.473, "b": 13.223, "c": 8.736, "beta": 100.85}, "sites": [["Ba", "8f", 0.1862, 0.25, 0.2157], ["Ga", "8f", 0.0763, 0.1241, 0.5341], ["Ga", "8f", 0.1302, 0.4339, 0.8864], ["Si", "8f", 0.0766, 0.3621, 0.5206], ["Si", "8f", 0.1443, 0.0707, 0.9047], ["O", "8f", 0.0446, 0.3678, 0.9918], ["O", "8f", 0.0602, 0.1173, 0.9962], ["O", "8f", 0.1073, 0.2498, 0.4694], ["O", "8f", 0.1159, 0.4311, 0.3903], ["O", "8f", 0.1353, 0.0508, 0.3993], ["O", "8f", 0.137, 0.3838, 0.6954], ["O", "8f", 0.1422, 0.1184, 0.7342], ["O", "8f", 0.2498, 0.1158, 0.0043]], "relaxed_in": "r²SCANh", "starting_structure": "a measured one from the Crystallography Open Database", "before_relaxation": {"space_group": "C2/c", "cell": {"a": 13.468, "b": 13.212, "c": 8.726, "beta": 100.88}, "sites": [["Ba", "8f", 0.1848, 0.2497, 0.2153], ["Ga", "8f", 0.0763, 0.1245, 0.5335], ["Ga", "8f", 0.1311, 0.4343, 0.8858], ["Si", "8f", 0.0763, 0.3628, 0.5206], ["Si", "8f", 0.144, 0.0694, 0.9024], ["O", "8f", 0.0448, 0.3687, 0.9911], ["O", "8f", 0.0597, 0.1175, 0.9943], ["O", "8f", 0.1061, 0.2502, 0.4688], ["O", "8f", 0.1159, 0.4308, 0.3897], ["O", "8f", 0.1349, 0.0521, 0.398], ["O", "8f", 0.1383, 0.3838, 0.6954], ["O", "8f", 0.1434, 0.1179, 0.7317], ["O", "8f", 0.2499, 0.1159, 0.0041]]}}, "values": {"volume_Å3_per_atom": 14.7, "density_g_per_cm3": 4.01, "formation_energy_eV_per_atom": -2.809, "band_gap_eV": 5.76, "least_direct_gap_eV": 5.77, "magnetic_order": "none"}, "measured": ["Measured at an unlisted temperature: a = 13.468 Å, b = 13.212 Å, c = 8.726 Å and β = 100.88° (Kroll et al., Acta Crystallographica B 34, 359, 1978; COD 2106371). The relaxed volume is 0.2% larger. In the measured cell, the relaxed fractional coordinates put every atom within 0.03 Å of its measured place."], "notes_on_the_results": {"notes": ["Relaxed BaGa₂Si₂O₈: space group C2/c, 52 atoms in the primitive cell, 14.70 Å³ per atom, 4.01 g/cm³", "Neighbours: Ba has 9 O at 2.63 to 3.22 Å [1 more O at 3.52 Å]. Ga1 and Ga2 have 4 O at 1.80 to 1.84 Å [GaO₄ tetrahedron, angles 98 to 116°]. Si1 and Si2 have 4 O at 1.61 to 1.63 Å [SiO₄ tetrahedron, angles 101 to 116°]. O1, O2, O3 and O7 have 1 Si at 1.61 to 1.63 Å, 1 Ga at 1.81 to 1.83 Å (Si–O–Ga 131 to 146°) and 1 Ba at 2.63 to 2.91 Å. O4, O5 and O6 have 1 Si at 1.61 to 1.62 Å, 1 Ga at 1.80 to 1.82 Å (Si–O–Ga 124 to 146°) and 1 Ba at 2.95 to 3.22 Å. O8 has 1 Si at 1.63 Å, 1 Ga at 1.84 Å (Si–O–Ga 138°) and 2 Ba at 2.81 and 2.87 Å. The shortest Ga–Si distance is 3.02 Å, Ba–Si 3.57 Å, Ba–Ga 3.70 Å and Ga–Ga 3.85 Å.", "Formation energy: −2.809 eV per atom, from bcc Ba (space group Im-3m), α-Ga (space group Cmce), Si (space group Fd-3m) and O₂ molecules.", "Magnetism: no moments.", "r²SCAN had relaxed the crystal to 14.77 Å³ per atom.", "Band gap (r²SCANh): 5.76 eV, indirect, from the zone-boundary point k = (1, 0, 0) to Γ. The least direct gap is 5.77 eV, at Γ. On this structure r²SCAN's gap is 4.85 eV, and its least direct gap is 4.87 eV. Here k is in the reciprocal axes of the conventional cell."]}, "run_times": {"this_calculation": ["The learned potential PET-MAD, first guess at the structure, which DFT may not use (52 atoms): 23 s on 4 vCPUs (AMD EPYC).", "r²SCAN single point, 3 runs (52 atoms): from 18 s to 25 s (both of those: 60 k-points) on 16 vCPUs, summing to 68 s.", "r²SCAN single point (52 atoms, 9 k-points): 12 s on 4 vCPUs (AMD EPYC).", "r²SCAN relaxation (52 atoms, 18 k-points, 5 steps): 21 s on 16 vCPUs (Intel Xeon).", "r²SCANh relaxation (52 atoms, 9 k-points, 5 steps): 77 s on 16 vCPUs (AMD EPYC).", "r²SCAN single point with band energies, 2 runs (52 atoms, 18 k-points): 27 s (bands at 19 k-points) and 38 s (bands at 58 k-points) on 16 vCPUs.", "r²SCANh single point (52 atoms, 8 k-points): 32 s on 32 vCPUs (Intel Xeon).", "Together these used 81 vCPU-minutes."]}}